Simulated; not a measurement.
{"title": "On β-ZrF₄(100) with one added ZrF₄ unit, one Zr atom takes 2 Cl in exchange for the surface's halide", "sort": "ligand exchange", "process": "A model of a step in thermal atomic layer etching. Materials and reagents are varied systematically, so this pair needn't be a known or workable etch.", "surface": "β-ZrF₄(100) with one added ZrF₄ unit. The reacting atom is the added Zr. As prepared it has 6 F as neighbours, of which 2 F are terminal. But the starting surface here is a rebuilt form that a search found, 0.06 eV below the prepared one in r²SCAN+rVV10, in which the Zr atom has 6 F as neighbours.", "notation": "Each energy is that of its equation's right side less the left, so it's negative where energy is released. What isn't in square brackets is a gas.", "series": [{"series": "On fluorides and fluorinated surfaces, a metal atom takes 2 Cl in exchange for the surface's halide", "what_changes": "the surface", "here": "β-ZrF₄(100) with one added ZrF₄ unit"}, {"series": "On surfaces of ZrF₄, a metal atom takes 2 Cl in exchange for the surface's halide", "what_changes": "the face or the site", "here": "β-ZrF₄(100) with one added ZrF₄ unit"}, {"series": "On β-ZrF₄(100) with one added ZrF₄ unit, one Zr atom takes 2 of an anionic ligand in exchange for the surface's halide", "what_changes": "the ligand", "here": "Cl"}, {"series": "On β-ZrF₄(100) with one added ZrF₄ unit, one Zr atom takes one Cl after another", "what_changes": "their number", "here": 2}], "method": {"slab": "The slab was cut from the crystal, at r²SCAN+rVV10's lattice, as a stoichiometric and nonpolar one whose ending the learned potential PET-MAD chose. Both its sides were relaxed in r²SCAN+rVV10 before its lowest atoms were held. One formula unit was then put on top, in the lowest place that the potential found, as a model of a rough surface. A search with that potential then led to a lower form of its top, which DFT confirmed and relaxed. For this record DFT relaxed all but the 54 held atoms of the slab's 165 (Zr₃₃F₁₃₂), in a periodic cell of 12.59 by 12.59 Å at 75° (1.54 nm²) that is 35 Å high.", "dft": "Plane-wave PAW DFT in our DFT code, with a cutoff of 570 eV (around which the plane waves fade out), the Γ point alone, Gaussian smearing of 0.02 eV and a dipole correction. Each gas is one molecule in a box, at the same cutoff. Structures were converged on r²SCAN+rVV10's own forces, to 0.03 eV/Å unless a doubt says otherwise, by our optimiser, in which a learned potential only chooses the next point. Each energy is then a single point with a search for lower electronic states, magnetic ones included. The values in HSE06-D3(BJ), rev-vdW-DF2, RPBE and ωB97M-V are such single points on r²SCAN+rVV10's structures, and not those methods' own minima or saddles. RPBE has no dispersion term, so can put a state that dispersion binds, as it does a large adsorbed molecule, far too high.", "search": "Each changed surface was searched with the potential PET-MAD-S 1.6, learned from r²SCAN without spin, with D3(BJ) added, in 144 to 480 relaxations from random starts, short hot dynamics, ligands placed anew and hops of anions. Only forms in which every ligand is whole and bonded to the reacting atom, and no other metal atom has moved by over 1.6 Å, were counted. Those counts include a deeper search, from new starts and with more moves of anions, for the surface with 2 Cl on its Zr atom and 2 F fewer and the surface without its Zr atom and 4 F. The vacancy was also searched without the limit on moves, which gained 0.1 eV at most. More starts were then made from these states' forms and their relatives' (with other ligands, or more or fewer, on this slab or a like one), and most were first relaxed and ranked with a second learned potential. Such a start led DFT to the given form of [the starting surface] and [the surface with 1 Cl on its Zr atom and 1 F fewer]. This record's counts and times leave out that ranking, and the starts that weren't kept. Molecules' shapes and spins were searched with the learned potential OrbMol-v2. DFT relaxed the lowest one or few of each, and its own lowest is given. A lower form may exist.", "crystal": "The bulk crystal is ZrF₄ in the space group C2/c, relaxed in r²SCAN+rVV10, with a 3×3×4 mesh of k-points."}, "known_errors": ["This sort missed our check against the temperatures at which chlorosilanes and TiCl₄ begin to etch fluoride powders, which tests only an order. Over 17 cases, the energy of an atom's whole removal from one flat face in r²SCAN+rVV10 put 28 of 38 like pairs (74%) in the measured order, where the mark was 75% and chance gives 50%. Those cases rest on seven slabs, and no other ligand or sort of surface was tested.", "A search with twice the effort and another seed led DFT to a form of one of the changed surfaces over 0.1 eV lower in 11 of 46 repeated cases (by up to 1.33 eV). Those repeats were made without any deeper search. On halides, slabs with 1.5 to 2.1 times the atoms changed 12 cases' energies by 0.076 eV on average (2.1% of their mean size), and by at most 0.22. VASP, on the same structures and where it found the same total moments, changed 26 cases' energies by 0.035 eV on average (1.3% of their mean size), and by at most 0.18. A finer k-mesh changed 24 cases' energies by 0.007 eV on average (0.2% of their mean size), and by at most 0.08.", "With two or more ligands on the atom, one search alone can miss a far lower form. ", "Molecules and crystals passed our check of the changes between like cases, against measured or tabulated enthalpies, which include the vibrations that these energies lack. r²SCAN+rVV10's mean errors, with their shares of the enthalpies' mean size, were 0.17 eV (5%) for 19 sublimations of halides, 0.10 eV (9%) for 13 gaseous dimers and adducts, 0.31 eV (33%) for 9 gas reactions that each exchange two to four F for Cl (half of it from InF₃ alone) and 0.33 eV (35%) for 4 reactions that form gaseous acetylacetonates. In the first two groups its values mostly lie above the enthalpies. On r²SCAN+rVV10's structures the four shares were 4, 8, 50 and 52% in HSE06-D3(BJ); 11, 10, 39 and 46% in rev-vdW-DF2; 43, 42, 41 and 53% in RPBE; 4, 5, 35 and 24% in ωB97M-V.", "Energies are electronic ones, extrapolated to no smearing, with no zero-point, thermal or entropy terms and no spin–orbit coupling. They hold for this slab and coverage, and the slab's size wasn't varied for this case.", "These are differences between minima. No barrier was calculated, nor any decomposition of the ligands, and each gas is the one written molecule, though some would condense or form larger ones."], "values": [{"quantity": "energy to take up the last ligand from its acid", "definition": "[the surface with 1 Cl on its Zr atom and 1 F fewer] + HCl → [the surface with 2 Cl on its Zr atom and 2 F fewer] + HF", "eV": {"r²SCAN+rVV10": 0.37, "HSE06-D3(BJ)": 0.12, "rev-vdW-DF2": 0.19, "RPBE": -0.24, "ωB97M-V": 0.38}, "agreement": "The 4 methods with dispersion agree on the sign, and span 0.26 eV, or 70% of r²SCAN+rVV10's value. RPBE, without dispersion, has the opposite sign to r²SCAN+rVV10."}, {"quantity": "energy for the atom to leave with its ligands", "definition": "[the surface with 2 Cl on its Zr atom and 2 F fewer] → [the surface without its Zr atom and 4 F] + ZrF₂Cl₂", "eV": {"r²SCAN+rVV10": 1.87, "HSE06-D3(BJ)": 1.53, "rev-vdW-DF2": 1.2, "RPBE": -0.48, "ωB97M-V": 1.89}, "agreement": "The 4 methods with dispersion agree on the sign, and span 0.69 eV, or 37% of r²SCAN+rVV10's value. RPBE, without dispersion, has the opposite sign to r²SCAN+rVV10."}, {"quantity": "energy for the atom to leave as its plain halide", "definition": "[the starting surface] → [the surface without its Zr atom and 4 F] + ZrF₄", "eV": {"r²SCAN+rVV10": 2.1, "HSE06-D3(BJ)": 1.54, "rev-vdW-DF2": 1.21, "RPBE": -0.87, "ωB97M-V": 2.12}, "agreement": "The 4 methods with dispersion agree on the sign, and span 0.91 eV, or 43% of r²SCAN+rVV10's value. RPBE, without dispersion, has the opposite sign to r²SCAN+rVV10."}, {"quantity": "energy of the whole removal from this site", "definition": "[the starting surface] + 2 HCl → [the surface without its Zr atom and 4 F] + ZrF₂Cl₂ + 2 HF", "eV": {"r²SCAN+rVV10": 2.49, "HSE06-D3(BJ)": 1.83, "rev-vdW-DF2": 1.67, "RPBE": -0.39, "ωB97M-V": 2.55}, "agreement": "The 4 methods with dispersion agree on the sign, and span 0.88 eV, or 35% of r²SCAN+rVV10's value. RPBE, without dispersion, has the opposite sign to r²SCAN+rVV10."}, {"quantity": "energy of the whole removal from the bulk crystal", "definition": "[one Zr atom's share of the bulk crystal] + 2 HCl → ZrF₂Cl₂ + 2 HF", "eV": {"r²SCAN+rVV10": 2.98, "HSE06-D3(BJ)": 2.58, "rev-vdW-DF2": 2.35, "RPBE": 0.85, "ωB97M-V": 3.06}, "agreement": "The 4 methods with dispersion agree on the sign, and span 0.71 eV, or 24% of r²SCAN+rVV10's value. RPBE, without dispersion, has the same sign as r²SCAN+rVV10."}, {"quantity": "energy to take up the last ligand from another reagent", "definition": "[the surface with 1 Cl on its Zr atom and 1 F fewer] + SiCl₄ → [the surface with 2 Cl on its Zr atom and 2 F fewer] + SiFCl₃", "eV": {"r²SCAN+rVV10": -0.18, "HSE06-D3(BJ)": -0.32, "rev-vdW-DF2": -0.29, "RPBE": -0.7, "ωB97M-V": -0.14}, "agreement": "The 4 methods with dispersion agree on the sign, and span 0.18 eV, or 100% of r²SCAN+rVV10's value. RPBE, without dispersion, has the same sign as r²SCAN+rVV10."}, {"quantity": "energy of the whole removal from this site by that reagent", "definition": "[the starting surface] + 2 SiCl₄ → [the surface without its Zr atom and 4 F] + ZrF₂Cl₂ + 2 SiFCl₃", "eV": {"r²SCAN+rVV10": 1.41, "HSE06-D3(BJ)": 0.96, "rev-vdW-DF2": 0.71, "RPBE": -1.32, "ωB97M-V": 1.51}, "agreement": "The 4 methods with dispersion agree on the sign, and span 0.80 eV, or 57% of r²SCAN+rVV10's value. RPBE, without dispersion, has the opposite sign to r²SCAN+rVV10."}], "notes": ["HSE06-D3(BJ), rev-vdW-DF2 and above all RPBE put the prepared surface below the rebuilt one, which shifts their values wherever only one side is rebuilt."], "states": {"about": "All of these are r²SCAN+rVV10's, unless a key names another method. An atom's number is its place in the cell, and a bonded neighbour is any atom within about 1.3 times the sum of the covalent radii. A slab's gap and edges are those of the whole thin slab at its k-points, surface states and underside included, so they aren't the material's own. Where a molecule has no bound empty level, its LUMO is a state of its box. The dipole is the whole cell's, and is positive where its positive end is on top. Numbers differ from state to state. Positions are those of the reacting atom, its ligands and their bonded neighbours, or of the atoms around a vacancy, with the vacuum along +z.", "each": [{"state": "the starting surface", "formula": "Zr₃₃F₁₃₂", "other_starts_relaxed_by_dft_lie_higher_by_eV": [0.06], "bonded_neighbours_Å": {"Zr161": "F164 1.88, F146 2.00, F165 2.04, F162 2.07, F141 2.07, F163 2.08"}, "bonds_that_tie_it_to_the_surface_Å": {"Zr161": [2.0, 2.04, 2.07, 2.07, 2.08]}, "bader_charges_e": {"Zr161": 2.88}, "gap_eV": {"r²SCAN+rVV10": 5.35, "HSE06-D3(BJ)": 6.89}, "band_edges_from_the_vacuum_eV": {"r²SCAN+rVV10": {"highest_filled": -10.2, "lowest_empty": -4.84}, "HSE06-D3(BJ)": {"highest_filled": -11.37, "lowest_empty": -4.48}}, "dipole_e_Å": 0.36, "positions_Å": "F141 9.02 8.54 17.37; F146 10.94 7.50 18.76; Zr161 9.47 8.69 19.39; F162 7.69 9.72 19.18; F163 10.50 10.39 18.79; F164 9.75 8.88 21.24; F165 8.31 7.00 19.41"}, {"state": "the surface with 1 Cl on its Zr atom and 1 F fewer", "formula": "Zr₃₃ClF₁₃₁", "other_starts_relaxed_by_dft_lie_higher_by_eV": [0.08, 0.09, 0.12, 0.23], "bonded_neighbours_Å": {"Zr161": "F146 1.99, F164 2.04, F141 2.07, F162 2.07, F163 2.08, Cl165 2.33"}, "bonds_that_tie_it_to_the_surface_Å": {"Zr161": [1.99, 2.04, 2.07, 2.07, 2.08]}, "ligands'_bonds_to_metal_atoms_Å": ["Cl: Cl165–Zr161 2.33"], "rise_from_its_starting_place_Å": 0.0, "bader_charges_e": {"Zr161": 2.79, "Cl165": -0.58}, "gap_eV": {"r²SCAN+rVV10": 4.66, "HSE06-D3(BJ)": 5.7}, "dipole_e_Å": 0.38}, {"state": "the surface with 2 Cl on its Zr atom and 2 F fewer", "formula": "Zr₃₃Cl₂F₁₃₀", "other_starts_relaxed_by_dft_lie_higher_by_eV": [0.02, 0.13, 0.15], "bonded_neighbours_Å": {"Zr161": "F163 2.08, F146 2.08, F141 2.15, F162 2.16, Cl165 2.33, Cl164 2.35"}, "bonds_that_tie_it_to_the_surface_Å": {"Zr161": [2.08, 2.08, 2.15, 2.16]}, "ligands'_bonds_to_metal_atoms_Å": ["Cl: Cl164–Zr161 2.35", "Cl: Cl165–Zr161 2.33"], "rise_from_its_starting_place_Å": 0.39, "bader_charges_e": {"Zr161": 2.67, "Cl164": -0.59, "Cl165": -0.56, "sum over the ligands": -1.15}, "gap_eV": {"r²SCAN+rVV10": 3.14, "HSE06-D3(BJ)": 4.13}, "band_edges_from_the_vacuum_eV": {"r²SCAN+rVV10": {"highest_filled": -8.46, "lowest_empty": -5.32}, "HSE06-D3(BJ)": {"highest_filled": -9.1, "lowest_empty": -4.97}}, "dipole_e_Å": -0.04, "positions_Å": "F141 8.09 9.51 18.44; F146 10.56 7.74 18.22; Zr161 9.58 8.71 19.77; F162 10.66 10.35 18.87; F163 8.29 7.12 19.40; Cl164 8.55 10.10 21.36; Cl165 10.95 7.61 21.30"}, {"state": "HCl", "formula": "HCl", "bonded_neighbours_Å": {"H1": "Cl2 1.28"}, "bader_charges_e": {"H1": 0.29, "Cl2": -0.29}}, {"state": "HF", "formula": "HF", "bonded_neighbours_Å": {"H1": "F2 0.92"}, "bader_charges_e": {"H1": 0.72, "F2": -0.72}}, {"state": "the surface without its Zr atom and 4 F", "formula": "Zr₃₂F₁₂₈", "other_starts_relaxed_by_dft_lie_higher_by_eV": [0.28], "bonded_neighbours_Å": {"F141": "Zr21 1.88", "F160": "Zr23 1.87", "Zr21": "F141 1.88, F142 1.91, F114 2.12, F111 2.14, F127 2.17, F110 2.21, F128 2.25", "Zr30": "F147 1.87, F128 2.02, F117 2.04, F134 2.04, F139 2.05, F109 2.12", "Zr26": "F148 1.87, F118 2.07, F122 2.08, F120 2.08, F125 2.10, F126 2.15, F121 2.20", "Zr22": "8 F at 2.07 to 2.14"}, "gap_eV": {"r²SCAN+rVV10": 5.56, "HSE06-D3(BJ)": 7.06}, "dipole_e_Å": 0.02, "positions_Å": "Zr21 5.99 9.62 17.95; Zr22 8.85 8.41 15.14; Zr26 12.36 7.21 17.04; Zr30 7.30 5.73 17.91; F141 6.92 10.15 19.50; F160 11.33 11.30 18.92"}, {"state": "ZrF₂Cl₂", "formula": "ZrCl₂F₂", "bonded_neighbours_Å": {"Zr1": "F2 1.88, F3 1.88, Cl5 2.34, Cl4 2.34"}, "bader_charges_e": {"Zr1": 2.57, "F2": -0.67, "F3": -0.67, "Cl4": -0.61, "Cl5": -0.61}, "homo_lumo_gap_eV": {"r²SCAN+rVV10": 5.82, "HSE06-D3(BJ)": 6.76}, "positions_Å": "Zr1 8.02 7.86 7.96; F2 9.40 6.74 7.32; F3 6.59 6.77 8.53; Cl4 8.82 9.12 9.76; Cl5 7.30 9.26 6.23"}, {"state": "ZrF₄", "formula": "ZrF₄", "bonded_neighbours_Å": {"Zr1": "F5 1.90, F3 1.90, F2 1.90, F4 1.90"}, "bader_charges_e": {"Zr1": 2.75, "F5": -0.69}}, {"state": "SiCl₄", "formula": "SiCl₄", "bonded_neighbours_Å": {"Si1": "Cl3 2.02, Cl2 2.02, Cl5 2.02, Cl4 2.02"}, "bader_charges_e": {"Si1": 3.03, "Cl5": -0.76}}, {"state": "SiFCl₃", "formula": "SiCl₃F", "bonded_neighbours_Å": {"Si1": "F2 1.57, Cl3 2.01, Cl4 2.01, Cl5 2.01"}, "bader_charges_e": {"Si1": 3.14, "F2": -0.86, "Cl5": -0.76}}]}, "run_times": ["r²SCAN+rVV10 relaxation in our DFT code, with the learned potential PET-MAD choosing the steps, 15 runs (160 to 165 atoms): 61 to 294 s each on 16 vCPUs (AMD EPYC, AMD EPYC 9755, Intel Xeon, Intel Xeon 6975P-C).", "r²SCAN+rVV10 single point in our DFT code, with a search for lower electronic states, 15 runs (160 to 165 atoms): 142 to 440 s each on 16 vCPUs (AMD EPYC, AMD EPYC 9755, Intel Xeon).", "search for low forms with the learned potential PET-MAD and D3(BJ), 7 runs (160 to 165 atoms): 2,337 to 4,687 s each on 16 vCPUs (AMD EPYC, Intel Xeon).", "search for low forms with the learned potential PET-MAD and D3(BJ) (165 atoms): 3,458 s on 32 vCPUs (AMD EPYC).", "rev-vdW-DF2 single point in our DFT code, with a search for lower electronic states, 5 runs (160 to 165 atoms): 96 to 187 s each on 16 vCPUs (AMD EPYC, AMD EPYC 9755).", "RPBE single point in our DFT code, with a search for lower electronic states, 5 runs (160 to 165 atoms): 77 to 146 s each on 16 vCPUs (AMD EPYC, AMD EPYC 9755).", "HSE06-D3(BJ) single point in our DFT code, with a search for lower electronic states, 2 runs (165 atoms): 23 s each on one H100.", "ωB97M-V single point in our DFT code, with a search for lower electronic states, 2 runs (165 atoms): 79 s each on one H100.", "HSE06-D3(BJ) single point in our DFT code, with a search for lower electronic states, 3 runs (160 to 165 atoms): 21 to 30 s each on one H200.", "ωB97M-V single point in our DFT code, with a search for lower electronic states, 3 runs (160 to 165 atoms): 59 to 71 s each on one H200.", "search for a molecule's low forms with the learned potential OrbMol-v2, 6 runs (2 to 5 atoms): 9 to 18 s each on 8 vCPUs (AMD EPYC, Intel Xeon).", "r²SCAN+rVV10 relaxation of a molecule in our DFT code, with the learned potential OrbMol-v2 choosing the steps, 6 runs (2 to 5 atoms): 12 to 17 s each on 16 vCPUs (AMD EPYC).", "r²SCAN+rVV10 single point of a molecule in our DFT code, with a search for lower electronic states, 6 runs (2 to 5 atoms): 31 to 46 s each on 8 vCPUs (AMD EPYC).", "rev-vdW-DF2 single point of a molecule in our DFT code, with a search for lower electronic states, 6 runs (2 to 5 atoms): 18 to 26 s each on 8 vCPUs (AMD EPYC).", "RPBE single point of a molecule in our DFT code, with a search for lower electronic states, 6 runs (2 to 5 atoms): 9 to 12 s each on 8 vCPUs (AMD EPYC).", "HSE06-D3(BJ) single point of a molecule in our DFT code, with a search for lower electronic states, 4 runs (2 to 5 atoms): 17 to 28 s each on 8 vCPUs (AMD EPYC).", "ωB97M-V single point of a molecule in our DFT code, with a search for lower electronic states, 4 runs (2 to 5 atoms): 60 to 99 s each on 8 vCPUs (AMD EPYC).", "HSE06-D3(BJ) single point of a molecule in our DFT code, with a search for lower electronic states, 2 runs (5 atoms): 12 s each on one H200.", "ωB97M-V single point of a molecule in our DFT code, with a search for lower electronic states (5 atoms): 14 s on one H100.", "ωB97M-V single point of a molecule in our DFT code, with a search for lower electronic states (5 atoms): 14 s on one H200.", "r²SCAN+rVV10 single point of the bulk crystal in our DFT code, with a search for lower electronic states (30 atoms): 18 s on 16 vCPUs (AMD EPYC).", "rev-vdW-DF2 single point of the bulk crystal in our DFT code, with a search for lower electronic states (30 atoms): 11 s on 16 vCPUs (AMD EPYC).", "RPBE single point of the bulk crystal in our DFT code, with a search for lower electronic states (30 atoms): 10 s on 16 vCPUs (AMD EPYC).", "HSE06-D3(BJ) single point of the bulk crystal in our DFT code, with a search for lower electronic states (30 atoms): 23 s on one H200.", "ωB97M-V single point of the bulk crystal in our DFT code, with a search for lower electronic states (30 atoms): 36 s on one H200."]}